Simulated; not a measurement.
{"formula": "Tl2SrMnCl6", "space_group": "R-3", "property": "altermagnetism and spin splitting", "method": {"name": "r²SCAN+U+rVV10 (U = 1.7 eV on Mn)", "program": "dft", "known_error": "Its classing of a given order agreed with a second analysis for all 137 antiferromagnets in our tests, so it is as sure as the calculated order and structure."}, "notes": ["In the calculated order, spins are opposed in all of the Mn–Mn pairs at 7.24 Å and in none at 7.55 Å. The real crystal's pattern can be another.", "The values leave out spin–orbit coupling.", "The remaining notes are on the crystal's structure and ground state.", "In our tests on five chlorides and bromides, the gap in r²SCAN with a U was up to 1.5 eV too narrow.", "With spin–orbit coupling a gap in r²SCAN+U+rVV10 is usually too narrow, so it needn't be nearer the real one than the gap without.", "r²SCAN+U+rVV10 can choose the wrong magnetic order, or give one to a crystal that really has none."], "values": {"is_altermagnet": false, "largest_spin_moment_within_a_sphere_μB": 4.49}, "structure": {"cell": {"a": 7.548, "c": 17.329}, "sites": [["Tl", "6c", 0, 0, 0.2658], ["Sr", "3a", 0, 0, 0], ["Mn", "3b", 0, 0, 0.5], ["Cl", "18f", 0.0299, 0.4347, 0.25]], "relaxed_in": "r²SCAN+U+rVV10 (U = 1.7 eV on Mn)", "starting_structure": "a calculated one from the Alexandria database"}, "ground_state": {"method": "r²SCAN+U+rVV10", "program": "dft", "energy_above_hull_meV_per_atom": 46, "magnetic_order": "antiferromagnetic"}, "notes_on_the_results": {"notes": ["It isn't an altermagnet, since a translation takes one spin's atoms to the other's, which makes the two spins' bands the same at every k-point. None of the orders that were searched is one.", "The remaining notes are on the crystal's structure and ground state.", "The spins lie 7.2 Å or more apart and hardly couple, so they would be paramagnetic at all but the lowest temperatures."]}}